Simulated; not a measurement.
{"formula": "LiCuCoF6", "space_group": "P4_2nm", "property": "effective masses", "method": {"name": "r²SCAN+U without spin–orbit coupling or phonons, as the bare bands' conductivity masses, averaged over each edge's carriers at 300 K", "program": "The DFT code and BoltzTraP2 26.3.1"}, "notes": ["A carrier's mass is the harmonic mean over directions.", "The distance to the next band is the least at one k-point, among the states within 0.1 eV of the edge.", "The moments are held in their order, which a real crystal may have lost at 300 K. Another order, even of nearly the same energy, can halve or double a heavy mass.", "Values are capped at 50 mₑ. A heavier mass is only rough, and the interpolation's noise can make it far too light.", "These masses can depend strongly on the U, and with the same U two codes differed by a quarter in one of our tests. Real carriers in such a crystal may hop as small polarons, which are left out.", "The remaining notes are on the crystal's structure and ground state.", "r²SCAN+U can choose the wrong magnetic order, or give one to a crystal that really has none."], "caution": "Some of these results are doubtful; see the notes after them.", "values": {"electron_mass_mₑ": 9.2, "electron_masses_by_direction_mₑ": {"in the ab plane": 6.2, "along c": "over 50"}, "electron_density_of_states_mass_mₑ": 18, "effective_density_of_conduction_states_at_300_K_per_cm3": 1.9e+21, "distance_to_the_next_conduction_band_of_its_spin_eV": 0.0, "hole_mass_mₑ": "over 50", "hole_masses_by_direction_mₑ": {"in the ab plane": "over 50", "along c": "over 50"}, "hole_density_of_states_mass_mₑ": 46, "effective_density_of_valence_states_at_300_K_per_cm3": 7.7e+21, "distance_to_the_next_valence_band_of_its_spin_eV": 0.0}, "structure": {"cell": {"a": 4.527, "c": 9.311}, "sites": [["Li", "2a", 0, 0, 0], ["Cu", "2a", 0, 0, 0.3346], ["Co", "2a", 0, 0, 0.6661], ["F", "4c", 0.1985, 0.1985, 0.5086], ["F", "4c", 0.2039, 0.2039, 0.8282], ["F", "4c", 0.2099, 0.2099, 0.1676]], "relaxed_in": "r²SCAN+U (U = 2.3 eV on Co)", "starting_structure": "a calculated one from the Materials Project"}, "ground_state": {"method": "r²SCAN+U", "program": "dft", "energy_above_hull_meV_per_atom": 9, "magnetic_order": "antiferromagnetic"}, "notes_on_the_results": {"notes": ["Electrons: 6.18 mₑ in the ab plane and over 590 along c, with a harmonic mean of 9.22. Their density-of-states mass, with all bands and valleys, is 18.0 mₑ. At the edge's own wavevector, the next band of its spin lies 0.19 eV higher. Among the states within 0.1 eV of the edge, that vertical distance falls to zero.", "Holes: 400 mₑ in the ab plane and 7400 along c, with a harmonic mean of 590. Their density-of-states mass, with all bands and valleys, is 45.5 mₑ. At the edge's own wavevector, the next band of its spin lies 0.01 eV lower. Among the states within 0.1 eV of the edge, that vertical distance falls to zero.", "The gap of these bands, 0.60 eV, is well under HSE06's, 2.92, but HSE06 can overstate the gaps of such compounds, so either may be the nearer.", "The magnetic cell is twice as large as the crystal's primitive cell. That folds the bands, so the next band can be the same one, brought from another wavevector.", "The remaining notes are on the crystal's structure and ground state.", "The crystal has moments on Cu, which has no U, and in our tests on such compounds the gap in r²SCAN+U was typically a third of HSE06's."], "on_the_method": {"known_error": "We have no test on magnets or on bands as narrow as its electrons' and holes', whose masses depend strongly on the functional and the U, and whose real carriers often hop as small polarons."}}, "run_times": {"this_property": ["r²SCAN+U single point with band energies, 6 runs (36 atoms, 100 k-points, spin-polarised): from 12 s (bands at 2 k-points) to 4.6 min (bands at 320 k-points) on 16 vCPUs, summing to 10 min.", "BoltzTraP2, band interpolation and Boltzmann transport (36 atoms, 12 bands, 212 irreducible k-points): 6 s on 4 vCPUs (Intel Xeon).", "Together these used 2.8 vCPU-hours."]}}